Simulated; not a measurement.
{"formula": "SrAs2O6", "space_group": "P-31m", "property": "point defect", "of": {"defect": "interstitial O"}, "method": {"name": "DD-RSH-CAM supercell at one k-point, with the atoms held where r²SCAN left them after a search in PBEsol, and corrected for its size", "program": "VASP 6.6.1, with our DFT code for the band gap and the permittivities, and pydefect 0.10.1 for the correction"}, "notes": ["Charges from +2 to −2 were calculated, in a supercell of 72 atoms whose images lie 9.7 Å apart. There, at one mean-value k-point, away from Γ, VASP relaxed 20 defect structures with PBEsol, and then, with r²SCAN, the best at each charge that the defect held. A relaxation stops, often at its first step in the second functional, once it is predicted to gain under 4 meV more in the first or 8 meV in the second, and that gain is counted. One that runs out of steps may have up to 50 meV left. The size correction (after Kumagai and Oba) uses a static permittivity of 6.9 to 11.0 by axis.", "Each charge's spin was chosen at a k-point that splits degenerate levels, and in PBEsol unless another came close there, so a higher one may be the true one. Only its likeliest places were calculated, so a lower one may have been missed. Only the nearest neighbours are listed, so longer bonds may be left out.", "In our tests on nine oxides of Zn, Cd or main-group metals, DD-RSH-CAM's gap was always wider than the measured one, by 0.7 eV on average. So this gap may be too wide, and levels may lie nearer one edge or both than is given.", "The remaining notes are on the crystal's structure and ground state.", "The gap in r²SCAN is typically 20 to 30% too narrow, by our tests."], "caution": "Some of these results are doubtful; see the notes after them.", "values": {"host_band_gap_eV": 7.61, "stable_charges": [2, 1, 0, -2], "transition_levels": [{"charges": "+2/+1", "above_valence_band_eV": 2.26, "below_conduction_band_eV": 5.35}, {"charges": "+1/0", "above_valence_band_eV": 3.41, "below_conduction_band_eV": 4.2}, {"charges": "0/-2", "above_valence_band_eV": 5.96, "below_conduction_band_eV": 1.65}]}, "structure": {"cell": {"a": 4.871, "c": 5.461}, "sites": [["Sr", "1a", 0, 0, 0], ["As", "2d", "1/3", "2/3", 0.5], ["O", "6k", 0.3829, 0, 0.31]], "relaxed_in": "r²SCAN", "starting_structure": "a calculated one from the Materials Project"}, "ground_state": {"method": "r²SCAN", "program": "our DFT code", "energy_above_hull_meV_per_atom": 0, "magnetic_order": "none"}, "notes_on_the_results": {"notes": ["VASP then ran DD-RSH-CAM on five of the defect's structures and on the perfect cell, with the atoms held. Those are the states that were stable in r²SCAN or might become so, and the hybrid hasn't tested any other charge. The valence-band top is the perfect cell's highest level, moved by r²SCAN's step from its k-point to the true top, and the gap of 7.6 eV is DD-RSH-CAM's by our DFT code. DD-RSH-CAM's share of exact exchange falls from 100% at short range to 31% at long range, which is the inverse of the crystal's electronic permittivity, and is half way between at 0.3 Å.", "As the Fermi level rises through the gap, the defect's charge goes from +2 to +1, then 0, then −2. (+2/+1) lies 2.26 eV above the valence-band top and 5.35 eV below the conduction-band bottom. (+1/0) lies 3.41 eV above the valence-band top and 4.20 eV below the conduction-band bottom. (0/−2) lies 5.96 eV above the valence-band top and 1.65 eV below the conduction-band bottom. It takes more than one electron at once (negative U), and there the charge −1 lies 1.51 eV higher.", "Counting from the valence-band top, the study from r²SCAN's energies, in HSE06's gap of 5.6 eV, has (+2/+1) at 1.07 eV; (+1/0) at 1.73 eV; (0/−2) at 4.36 eV. That puts (+2/+1) 4.52 eV, (+1/0) 3.86 eV and (0/−2) 1.24 eV below HSE06's conduction-band bottom.", "At a charge of −2, it has 2 As at 1.86 Å and 1 Sr at 2.60 Å, and one O atom has moved 1.3 Å away from it. At a charge of 0, it has 1 O at 1.48 Å. At a charge of +1, with one unpaired electron and 71% of the atoms' spin on one O, it has 1 O at 1.33 Å. At a charge of +2, with two unpaired electrons and 92% of the atoms' spin on two O, it has 1 O at 1.25 Å.", "At a charge of +2, DD-RSH-CAM leaves a force of 4.9 eV/Å, net of any in the perfect cell, on an atom, so that state might gain up to some tenths of an eV by relaxing.", "Another form of this crystal is 1 meV per atom lower, so this one may be unstable to a distortion that this supercell can't hold."], "on_the_method": {"known_error": "This sort of defect wasn't checked systematically, but donors' levels deeper than 0.1 eV were 0.4 eV from measured ones on average, and anion vacancies' 0.2 eV."}}, "run_times": {"this_property": ["Our DFT code, r²SCAN DFPT permittivity and Born charges with their ground state (9 atoms, 96 k-points, further k-points of its own for the field's response): 14 s on 4 vCPUs (AMD EPYC).", "Our DFT code, RPA@r²SCAN dielectric matrix at one q-point with its ground state (9 atoms, 2×2×2 k-mesh, 1,007 empty bands, 150 eV screening cutoff): 13 s on 16 vCPUs (Intel Xeon).", "Our DFT code, DD-RSH-CAM single point (9 atoms, 4×4×4 k-mesh): 14 s on 16 vCPUs (Intel Xeon).", "Our DFT code, DD-RSH-CAM's screened stand-in single point with band energies (9 atoms, 4×4×4 k-mesh, bands at 5 k-points): 32 s on 16 vCPUs (Intel Xeon).", "Our DFT code, r²SCAN single point (9 atoms, 96 k-points): 3 s on 4 vCPUs (AMD EPYC 9R45).", "Our DFT code, HSE06 single point with band energies (9 atoms, 4×4×4 k-mesh, bands at 5 k-points): 32 s on 16 vCPUs (Intel Xeon).", "Our DFT code, r²SCAN single point with band energies (9 atoms, 6×6×6 k-mesh, bands at 4 k-points): 6 s on 4 vCPUs (Intel Xeon).", "Our DFT code, r²SCAN DFPT Γ-point phonons, permittivity and Born charges with their ground state (9 atoms, 96 k-points, further k-points of its own for the field's response): 12 s on 16 vCPUs (AMD EPYC).", "pydefect, finite-size charge corrections, 21 runs: 2 to 4 s each on 4 vCPUs, summing to 54 s.", "Its runs, timed or not, include those on the perfect crystal, and the semilocal search for the defect's structures."]}}